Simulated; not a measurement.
{"formula": "GaTe", "space_group": "C2/m", "property": "vacancy", "of": {"defect": "Ga vacancy", "site": ["Ga", "4i", 0.2604, 0, 0.6986], "charge": 0}, "method": {"name": "r²SCAN+rVV10 supercell, relaxed in a fixed cell", "program": "dft", "known_error": "In 25 pure metals the vacancy's energy was 0.3 eV from the measured one on average and up to 1.1 eV off, and five vacancies other than O's in compounds with a gap were 0.2 to 1.1 eV too low; no alloy or metallic compound was checked, and of magnetic compounds only two oxides, whose O vacancies were 0.3 and 0.9 eV too high."}, "notes": ["It is in a supercell of 60 atoms that repeats every 10.5 Å.", "In the compound the chemical potential of Ga is at most its element's, and wherever it is lower, the vacancy costs less by as much.", "This functional tends to spread holes that may really be localised, with a distortion and a deep level, and no starting structure was made to localise a single one.", "Only the neutral defect was calculated, though in a crystal with a gap a charged one may cost less.", "An element's sites are numbered in the order in which the structure lists them.", "The values leave out spin–orbit coupling.", "The remaining notes are on the crystal's structure and ground state.", "The gap in r²SCAN+rVV10 is typically 20 to 30% too narrow, by our tests."], "structure": {"cell": {"a": 17.595, "b": 4.084, "c": 10.543, "beta": 105.3}, "sites": [["Ga", "4i", 0.0629, 0, 0.0824], ["Ga", "4i", 0.2604, 0, 0.6986], ["Ga", "4i", 0.3623, 0, 0.583], ["Te", "4i", 0.0409, 0, 0.3253], ["Te", "4i", 0.3395, 0, 0.3249], ["Te", "4i", 0.345, 0, 0.9482]], "relaxed_in": "r²SCAN+rVV10", "starting_structure": "a measured one from the Crystallography Open Database"}, "values": {"formation_energy_with_its_atom_put_in_its_element_eV": 1.9, "the_same_with_no_atom_moved_eV": 2.74, "element_as": "α-Ga (space group Cmce)", "change_of_net_moment_muB": null}, "ground_state": {"method": "r²SCAN+rVV10", "program": "dft", "energy_above_hull_meV_per_atom": 0, "magnetic_order": "none"}, "notes_on_the_results": {"notes": ["Of the sites that DFT relaxed, the cheapest is Ga2.", "Relaxing moves the nearest atoms: 1 Ga by 0.31 Å inwards; 3 Te by between 0.96 Å inwards and 0.24 Å outwards. The only distance that shortens by 0.4 Å or more, to under 3.6 Å, is Ga–Te, from 4.42 to 2.77 Å.", "It has no moment in this cell, where both spins share an odd number of electrons equally, though a lone vacancy would have at least one unpaired. The crystal's gap in r²SCAN+rVV10 is 1.31 eV, and the vacancy leaves 1.0 holes in the valence band or near it. Electrons or holes crowd the band of so small a cell, and an estimate of that, 0.06 eV, has been taken off the energy.", "A learned potential (PET-OMat) gave DFT its first guesses. It also pushed the atoms around this vacancy to look for other minima, and the lowest that it reached in that way led DFT to the form that counts. Such a search can miss a still lower one. Six further starting structures for DFT had a new bond between two of the vacancy's anions. Those gave no clearly lower form. Also relaxed: Ga3 from its first guess, 0.04 eV higher (its largest move is Ga's 0.82 Å and its shortest new contact is Ga–Te at 2.91 Å); Ga3 from a pushed guess, 0.05 eV higher (its largest move is Ga's 1.22 Å and its shortest new contact is Ga–Te at 2.90 Å); Ga2 from its first guess, 0.05 eV higher (its largest move is Ga's 1.22 Å and its shortest new contact is Ga–Te at 2.91 Å); Ga3 from a starting structure with bonded anions, 0.09 eV higher; Ga2 from the undistorted crystal, 0.47 eV higher; Ga1 from a starting structure with bonded anions, 0.60 eV higher; Ga1 from its first guess, 0.64 eV higher; Ga1 from the undistorted crystal, 0.69 eV higher."]}, "run_times": {"this_property": ["The learned potential PET-OMat, relaxations of a supercell with a vacancy (59 atoms, 3 defect positions): 64 s on 16 vCPUs (AMD EPYC).", "r²SCAN+rVV10 relaxation in a fixed cell, 15 runs (5 k-points): from 47 s (59 atoms, 5 steps) to 2.1 min (59 atoms, 11 steps) on 16 vCPUs, summing to 22 min.", "r²SCAN+rVV10 single point, 36 runs (59 atoms): from 32 s (5 k-points) to 95 s (5 k-points, spin-polarised) on 16 vCPUs (AMD EPYC), summing to 39 min.", "r²SCAN+rVV10 single point (12 atoms, 60 k-points): 8 s on 4 vCPUs (Intel Xeon 6975P-C).", "Together these used 16 vCPU-hours.", "Its runs, timed or not, include those on the perfect crystal, but not any shared ones behind its element's energy."]}}